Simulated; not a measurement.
{"formula": "Ba4Se3S", "space_group": "Pmmm", "property": "orbital make-up of the electronic states", "method": {"name": "r²SCAN+rVV10, with Löwdin's projections of the states", "program": "our DFT code", "known_error": "In our tests on 61 crystals, our DFT code and VASP agreed within 0.05 eV on a centre and 1 point on a share nine times in ten, but another choice of orbitals often changes a share by 10 to 60% of itself, and typically moves a centre by 0.1 eV, or by 0.3 for an early metal's d and 0.7 for a metal's p."}, "notes": ["Our DFT code projects the states on free atoms' orbitals, made orthogonal by Löwdin's method, and our own script averages over energy, so counts and shares are approximate.", "A shell's centre is the mean energy of the middle 80% of its filled states, over all its element's atoms, and its marks are the means around their 10% and 90% points. Its count includes its share of the bonds, so a formally empty shell has one too.", "Energies are from the valence-band top, and states are counted down to −17 eV. A shell may have gaps between its marks, so its centre is a mean and needn't be a level. Weight in a distant band can pull a mark far out, and the centre too.", "The shares of the highest filled and the lowest empty state are means over any states that are degenerate with them. Those within 0.3 eV can differ, since a flatter band nearby can outweigh that state.", "The rest of the states lies in shells that aren't named, such as most elements' outer s, or in no orbital, as between the atoms. Most metals' empty p shells aren't projected on, so their neighbours' counts and shares take in part of that weight.", "The empty d shell of Ba is projected on for the shares, and not for the counts.", "The d shell of Ba is wide enough to take in part of the neighbours' states, so its weight in the filled states can be too high.", "These states are calculated without spin–orbit coupling, which would split Ba 5p and Se 4p.", "The remaining notes are on the crystal's structure and ground state.", "The gap in r²SCAN+rVV10 is typically 20 to 30% too narrow, by our tests."], "values": {"filled_shells": {"Ba 5p": {"electrons_per_atom": 6.0, "centre_eV": -11.85, "lower_mark_eV": -12.4, "upper_mark_eV": -10.9}, "Se 4p": {"electrons_per_atom": 5.5, "centre_eV": -0.81, "lower_mark_eV": -1.5, "upper_mark_eV": -0.3}, "S 3p": {"electrons_per_atom": 5.5, "centre_eV": -0.91, "lower_mark_eV": -1.5, "upper_mark_eV": -0.4}}, "shares_within_0.3_eV_of_the_valence_band_top_percent": {"Se 4p": 77, "S 3p": 13, "Ba 5d": 7, "the rest": 4}, "shares_within_0.3_eV_of_the_conduction_band_bottom_percent": {"Ba 5d": 96, "Se 4p": 2, "S 3p": 1, "the rest": 2}, "shares_of_the_highest_filled_state_percent": {"Se 4p": 82, "S 3p": 14, "Ba 5d": 1, "the rest": 3}, "shares_of_the_lowest_empty_state_percent": {"Ba 5d": 98, "the rest": 2}}, "structure": {"cell": {"a": 4.632, "b": 6.559, "c": 9.273}, "sites": [["Ba", "1a", 0, 0, 0], ["Ba", "1c", 0, 0, 0.5], ["Ba", "2t", 0.5, 0.5, 0.2571], ["Se", "1e", 0, 0.5, 0], ["Se", "2s", 0.5, 0, 0.2514], ["S", "1g", 0, 0.5, 0.5]], "relaxed_in": "r²SCAN+rVV10", "starting_structure": "a calculated one from the Open Quantum Materials Database"}, "ground_state": {"method": "r²SCAN+rVV10", "program": "our DFT code", "energy_above_hull_meV_per_atom": 6, "magnetic_order": "none"}, "notes_on_the_results": {"notes": ["The highest energy at which Ba 5p holds most of the states is −11.61 eV, and the next band begins 0.50 eV above that."]}, "run_times": {"this_property": ["Our DFT code, r²SCAN+rVV10 single point with density of states, 2 runs (8 atoms, 72 k-points, 648-point k-mesh for the density of states): 15 to 20 s each on 16 vCPUs (AMD EPYC).", "Of these, the runs added for the analysis of the shells (methods run: r²SCAN+rVV10) used 5.3 vCPU-minutes.", "Of these, the runs added for the analysis of the band edges (methods run: r²SCAN+rVV10) used 4.0 vCPU-minutes.", "A calculation may also rest on runs that weren't added for it."]}}